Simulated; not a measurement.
{"formula": "Y2RuIrGa", "space_group": "Imm2", "property": "Mössbauer parameters", "of": {"nucleus": "193Ir"}, "method": {"name": "r²SCAN", "program": "dft", "known_error": "These runs use's own PAW data, which differ from the ground state's."}, "notes": ["Spin–orbit coupling is left out, which can move the gradients at and beside Ir. In our tests it moved some heavy elements' by next to nothing, and Bi's in Bi₂Se₃ by over half."], "structure": {"cell": {"a": 4.057, "b": 8.454, "c": 5.833}, "sites": [["Y", "4d", 0, 0.2964, 0], ["Ru", "2a", 0, 0, 0.2679], ["Ir", "2a", 0, 0, 0.7301], ["Ga", "2b", 0, 0.5, 0.5065]], "relaxed_in": "r²SCAN", "starting_structure": "a calculated one from the Open Quantum Materials Database"}, "values": {"sites": {"Ir": {"isomer_shift_mm_per_s": 1.56, "quadrupole_splitting_mm_per_s": -6.1, "Vzz_1e21_V_per_m2": -37.9, "asymmetry": 0.51, "Vzz_axis": "along c (towards a neighbouring Ru)"}}}, "ground_state": {"method": "r²SCAN", "program": "dft", "energy_above_hull_meV_per_atom": 0, "magnetic_order": "none"}, "notes_on_the_results": {"notes": ["The parameters are for atoms at rest. Velocities are for the γ ray of 73 keV. The splitting has the sign of eQVzz, for the ground level's tabulated quadrupole moment Q of +751 mb (Stone, IAEA, INDC(NDS)-0833, 2021).", "By Löwdin's projections in the DFT code, Ir's d orbitals hold 8.14 electrons, and dxy + dx²−y² − (dxz + dyz)/2 − dz² is +0.11, with z along the axis of Vzz. These counts move charge from anions to cations, so they compare only between sites with like neighbours, and to about 0.03 electron. A positive imbalance makes Vzz more positive, but uneven p orbitals, which aren't counted, often outweigh it.", "The isomer shift is against Ir metal, from the density at the nucleus by a straight line that is fitted to the measured shifts of 7 sites. So few sites make the known error itself unsure, and five of them are complex ions, which we calculated in salts of our own choice."]}, "run_times": {"this_property": ["r²SCAN single point with electric field gradients (5 atoms, 4,000 k-points): 33 s on 4 vCPUs (AMD EPYC).", "r²SCAN single point with electric field gradients on a coarser k-mesh as a check (5 atoms, 1,944 k-points): 83 s on 4 vCPUs (Intel Xeon).", "r²SCAN single point (5 atoms, 864 k-points): 43 s on 4 vCPUs (AMD EPYC).", "Together these used 11 vCPU-minutes."]}}